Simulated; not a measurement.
{"formula": "NaSr2NpTe4", "space_group": "P2/m", "property": "magnetic ground state among collinear orders", "method": {"name": "r²SCAN+rVV10", "program": "dft", "known_error": "On compounds of Ce, Yb and the actinides in our tests, it told rightly whether a magnet has a net moment or is an antiferromagnet in 29 of 41, and gave moments to 30 of 43 that have no magnetic order."}, "notes": ["The moments are spins alone, and a site's is that within a sphere whose radius is about 0.4 of its atom's shortest bond.", "The values with spin–orbit coupling rest on a further run, with no atom moved and the spins started along c. All the others leave it out. A small change in an actinide's spin doesn't show that the coupling matters little.", "A partly filled 5f shell has several states in r²SCAN, and a calculation can end in one that is up to 0.1 eV per atom above the lowest, with another gap and another ranking of the magnetic orders.", "The moments on neptunium are the spins alone, without the orbital moment, which opposes the spin and is usually as large or larger. The real moments on neptunium, and their order, may be quite different, or they may vanish.", "With moments on an open 5f shell, the gap in r²SCAN+rVV10 was typically one to two thirds of HSE06's in our tests, both without spin–orbit coupling, which may narrow them.", "With spin–orbit coupling a gap in r²SCAN+rVV10 is usually too narrow, so it needn't be nearer the real one than the gap without."], "caution": "Some of these results are doubtful; see the notes after them.", "structure": {"cell": {"a": 7.966, "b": 4.621, "c": 7.964, "beta": 108.91}, "sites": [["Na", "1a", 0, 0, 0], ["Sr", "1e", 0.5, 0.5, 0], ["Sr", "1g", 0.5, 0, 0.5], ["Np", "1f", 0, 0.5, 0.5], ["Te", "2m", 0.2363, 0, 0.7428], ["Te", "2n", 0.2402, 0.5, 0.2534]], "relaxed_in": "r²SCAN+rVV10", "starting_structure": "a calculated one from the Alexandria database"}, "values": {"magnetic_order": "antiferromagnetic", "kind_of_order_is_decided_in_this_method": true, "net_moment_μB_per_formula_unit": 0.0, "site_moments_μB": {"Np": [3.85, -3.85]}, "with_spin_orbit": {"sizes_of_spin_moments_μB": {"Np": 3.72}}, "without_it_on_the_same_k_points": {"sizes_of_spin_moments_μB": {"Np": 3.85}}}, "ground_state": {"method": "r²SCAN+rVV10", "program": "dft", "energy_above_hull_meV_per_atom": 30}, "notes_on_the_results": {"notes": ["By their coarse meshes of k-points, the list's energies can be several meV off.", "Spins are opposed in all of the Np–Np pairs at 4.62 Å. The spins form alternating (011) layers, 3.9 Å apart.", "This is the lowest state found from eight collinear starts. The list's distances and energies, per Np, are from rougher runs with fewer k-points, on the structure relaxed from parallel spins. With the full k-points, and relaxed only where that promised a gain, this state lies 4.3 meV per Np below parallel spins. Relaxing this order promised next to no gain, so its structure is the one to which the parallel start relaxed. The list leaves out further states, from +2.5 up."]}}